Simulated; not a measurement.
{"formula": "K2TiO3", "space_group": "Cmcm", "property": "point defect", "of": {"defect": "O vacancy", "site": ["O", "8e", 0.3737, 0, 0]}, "method": {"name": "HSE06 supercell at one k-point, with the atoms held where r²SCAN left them after a search in PBEsol, and corrected for its size", "program": "VASP 6.6.1, with our DFT code for the band gap and the permittivities, and pydefect 0.10.1 for the correction", "known_error": "Seven anion vacancies' levels were 0.5 eV from measured ones on average."}, "notes": ["In such a compound of Ti, HSE06's gap may be too wide as well as too narrow, and the levels' depths err with it.", "The remaining notes are on the crystal's structure and ground state.", "In a wide-gap oxide of Ti, V, Nb, Ta, Mo or W, the gap in r²SCAN is typically 0 to 15% below the measured edge of absorption, by our tests."], "caution": "Some of these results are doubtful; see the notes after them.", "structure": {"cell": {"a": 10.029, "b": 6.955, "c": 5.446}, "sites": [["K", "8g", 0.1624, 0.1482, 0.25], ["Ti", "4c", 0, 0.5852, 0.25], ["O", "4c", 0, 0.8379, 0.25], ["O", "8e", 0.3737, 0, 0]], "relaxed_in": "r²SCAN", "starting_structure": "a calculated one from the Materials Project"}, "values": {"host_band_gap_eV": 5.19, "stable_charges": [2, 1, 0], "further_charges_may_be_stable": true, "transition_levels": [{"charges": "+2/+1", "above_valence_band_eV": 3.0, "below_conduction_band_eV": 2.19}, {"charges": "+1/0", "above_valence_band_eV": 3.72, "below_conduction_band_eV": 1.47}]}, "ground_state": {"method": "r²SCAN", "program": "our DFT code", "energy_above_hull_meV_per_atom": 0, "magnetic_order": "none"}, "notes_on_the_results": {"notes": ["Charges from +2 to 0 were calculated, in a supercell of 72 atoms whose images lie 10.0 Å apart. There, at one mean-value k-point, away from Γ, VASP relaxed seven defect structures with PBEsol, and then, with r²SCAN, the best at each charge that the defect held. A relaxation stops, often at its first step in the second functional, once it is predicted to gain under 4 meV more in the first or 8 meV in the second, and that gain is counted. One that runs out of steps may have up to 50 meV left. The size correction (after Kumagai and Oba) uses a static permittivity of 7 to 24 by axis. Of two sites it is on the one that is lowest at a charge of +2, by 1.77 eV in PBEsol. Its other charges were started only there, and on another site its levels may differ.", "VASP then ran HSE06 on three of the defect's structures and on the perfect cell, with the atoms held. Those are the states that were stable in r²SCAN or might become so, and the hybrid hasn't tested any other charge. The valence-band top is the perfect cell's highest level, moved by r²SCAN's step from its k-point to the true top, and the gap of 5.2 eV is HSE06's by our DFT code.", "As the Fermi level rises through the gap, the defect's charge goes from +2 to +1, then 0. (+2/+1) lies 3.00 eV above the valence-band top and 2.19 eV below the conduction-band bottom. (+1/0) lies 3.72 eV above the valence-band top and 1.47 eV below the conduction-band bottom. No negative state was found to be stable in the gap.", "Counting from the valence-band top, the study from r²SCAN's energies, in the same gap, has (+2/+1) at 2.82 eV; (+1/0) at 3.66 eV.", "At a charge of +2, its 2 nearest Ti (at first 1.95 Å away) move about 0.25 Å outwards. At a charge of +1, with one unpaired electron and 67% of the atoms' spin on two Ti, its 2 nearest Ti (at first 1.95 Å away) move about 0.1 Å outwards. At a charge of 0, its 2 nearest Ti (at first 1.95 Å away) move about 0.05 Å outwards.", "No run was made at a negative charge, since the search stops where PBEsol shows no level of the defect's own for more electrons, so such a state isn't ruled out."]}, "run_times": {"this_property": ["Our DFT code, r²SCAN single point (12 atoms, 75 k-points): 8 s on 4 vCPUs (AMD EPYC).", "Our DFT code, HSE06 single point with band energies (12 atoms, 36 k-points, bands at 2 k-points): 36 s on 16 vCPUs (AMD EPYC).", "Our DFT code, r²SCAN single point with band energies (12 atoms, 90 k-points, bands at 4 k-points): 8 s on 4 vCPUs (AMD EPYC).", "Our DFT code, r²SCAN DFPT Γ-point phonons, permittivity and Born charges with their ground state (12 atoms, 75 k-points, further k-points of its own for the field's response): 27 s on 16 vCPUs (AMD EPYC).", "pydefect, finite-size charge corrections, 9 runs: 2 to 4 s each on 4 vCPUs, summing to 24 s.", "Its runs, timed or not, include those on the perfect crystal, and the semilocal search for the defect's structures."]}}